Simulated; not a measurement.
{"formula": "AgCu2PS4", "space_group": "I-42m", "property": "lattice thermal conductivity", "of": {"temperature_K": 300}, "method": {"name": "the phonons' Boltzmann equation with three-phonon, four-phonon and isotope scattering, and wave-like tunnelling between branches, on forces from r²SCAN", "program": "The DFT code, phono3py 4.13 and FourPhonon 1.3, with our own scripts for the force constants", "known_error": "In our test of r²SCAN near 300 K on 7 crystals with such strongly damped phonons, it was typically a factor of 1.4 from the measured value, and mostly too low."}, "notes": ["Ag and Cu are ordered here on sites with like surroundings, over which a real sample may mix them at random. The conductivity is the ordered model's. Scattering by disorder is left out, so the disordered alloy's may be several times lower, above all where it mixes unlike masses.", "The conductivity is a mean over directions, for the perfect lattice as it is at 0 K, whether or not that survives to this temperature.", "The force constants were fitted to the forces in 140 randomly displaced supercells, with Born charges found by perturbation theory with r²SCAN.", "The strongest bonds set the cubic forces' share, which says little of a loosely held atom.", "The carriers' medians are weighted by the heat that each mode carries, and that of the free path needn't be the product of the other two. These medians follow whichever modes still carry the heat, so more scattering can raise them.", "Branches are counted from the lowest at each wavevector.", "The phonons' mesh has 1,210 wavevectors, and a listed mode's share of the heat is that of all its equivalent wavevectors together. The modes nearest Γ also stand for the longer waves that the mesh misses, so their shares, and those of the lowest frequencies, depend on the mesh. The four-phonon rates are sampled at random, so the lifetime and share of a mode that is scattered mostly that way can be far off.", "Tunnelling between branches is in the conductivity, and is left out of the shares of the heat and of the medians.", "The grains' walls are taken to scatter every phonon. The values by axis within one grain have the bulk crystal's tunnelling.", "Wavevectors q are in the reciprocal axes of the conventional cell.", "The remaining notes are on the crystal's structure and ground state.", "r²SCAN puts Cu's and Ag's filled d levels too high, so such a compound's gap is typically 0.6 to 1.1 eV too narrow, and can close."], "caution": "Some of these results are doubtful; see the notes after them.", "values": {"conductivity_W_per_m_K": 1.1, "conductivity_by_axis_W_per_m_K": {"a": 1.1, "b": 1.1, "c": 0.92}, "isotopically_pure_conductivity_W_per_m_K": 1.1, "conductivity_in_100_nm_grains_W_per_m_K": 0.88, "conductivity_by_axis_within_one_100_nm_grain_W_per_m_K": {"a": 0.96, "b": 0.96, "c": 0.74}, "frequency_below_which_heat_is_carried_in_100_nm_grains_cm-1": {"50%": 47, "90%": 99}, "percent_of_heat_by_the_lowest_three_branches_in_100_nm_grains": 52, "lattice_thermal_diffusivity_mm2_per_s": 0.54, "isochoric_heat_capacity_MJ_per_m3_K": 2.0, "heat_carriers": {"median_free_path_nm": 11, "median_speed_km_per_s": 1.9, "median_lifetime_ps": 5.7, "percent_of_heat_capacity_that_carries_half_the_heat": 0.72}, "frequency_below_which_heat_is_carried_cm-1": {"50%": 42, "90%": 92}, "percent_of_heat_by_frequency_cm-1": {"0 to 20": 15, "20 to 40": 33, "40 to 60": 24, "60 to 80": 13, "80 to 100": 6, "100 to 120": 1, "120 to 140": 0, "140 to 160": 0, "160 to 180": 1, "180 to 200": 1, "over 200": 5}, "percent_of_heat_by_branch": {"1": 18, "2": 28, "3": 13, "4": 12, "5": 14, "6": 3, "7 to 24": 12}, "modes_that_carry_the_most_heat": [{"branch": 2, "at": "q = (1/11, 0, 0)", "equivalent_wavevectors": 4, "frequency_cm-1": 16, "speed_km_per_s": 2.8, "lifetime_ps": 50, "percent_of_heat": 6.7}, {"branch": 1, "at": "q = (1/11, 0, 1/5)", "equivalent_wavevectors": 8, "frequency_cm-1": 17, "speed_km_per_s": 1.9, "lifetime_ps": 39, "percent_of_heat": 4.9}, {"branch": 2, "at": "q = (1/11, 1/11, 1/5)", "equivalent_wavevectors": 8, "frequency_cm-1": 22, "speed_km_per_s": 2.0, "lifetime_ps": 38, "percent_of_heat": 4.4}, {"branch": 3, "at": "q = (0, 0, 1/5)", "equivalent_wavevectors": 2, "frequency_cm-1": 31, "speed_km_per_s": 4.1, "lifetime_ps": 21, "percent_of_heat": 4.0}, {"branch": 3, "at": "q = (1/11, 0, 0)", "equivalent_wavevectors": 4, "frequency_cm-1": 27, "speed_km_per_s": 4.6, "lifetime_ps": 11, "percent_of_heat": 3.8}, {"branch": 5, "at": "q = (2/11, 1/11, 0)", "equivalent_wavevectors": 8, "frequency_cm-1": 62, "speed_km_per_s": 4.3, "lifetime_ps": 6.5, "percent_of_heat": 3.0}, {"branch": 2, "at": "q = (2/11, 0, 0)", "equivalent_wavevectors": 4, "frequency_cm-1": 30, "speed_km_per_s": 2.3, "lifetime_ps": 27, "percent_of_heat": 1.9}, {"branch": 2, "at": "q = (1/11, 0, 1/5)", "equivalent_wavevectors": 8, "frequency_cm-1": 24, "speed_km_per_s": 2.3, "lifetime_ps": 11, "percent_of_heat": 1.9}], "heat_capacity_weighted_anharmonic_linewidth_percent_of_frequency": 5.5, "cubic_forces_at_classical_thermal_displacements_percent_of_harmonic": 22, "four_phonon_percent_of_heat_carrying_phonons_scattering": 26, "tunnelling_percent_of_conductivity": 15}, "structure": {"cell": {"a": 5.503, "c": 9.73}, "sites": [["Ag", "2a", 0, 0, 0], ["Cu", "4d", 0, 0.5, 0.25], ["P", "2b", 0, 0, 0.5], ["S", "8i", 0.2139, 0.2139, 0.3722]], "relaxed_in": "r²SCAN", "starting_structure": "a calculated one from the Alexandria database"}, "ground_state": {"method": "r²SCAN", "program": "dft", "energy_above_hull_meV_per_atom": 0, "magnetic_order": "none"}, "notes_on_the_results": {"notes": ["The conductivity would be 42% higher without four-phonon scattering, and 2% lower in the relaxation-time approximation.", "Our own correction for the longest sound waves, which phono3py's mesh samples poorly, gives 11% of the conductivity.", "Tunnelling isn't calculated again for the mean values without four-phonon scattering, with one isotope of each element and in grains, but is held at 0.16 W/(m K).", "By the fitted force constants, the lowest optical mode at Γ is 36 cm⁻¹, moving the atoms mostly perpendicular to c, with 49% of its kinetic energy on Ag, 34% on Cu and 17% on S; and the lowest mode of the waves that double the cell, at q = (1/2, 0, 1/2), is 43 cm⁻¹, with 41% of its kinetic energy on Ag, 34% on Cu and 21% on S. Under 40 cm⁻¹ the fit can be off by tens of cm⁻¹, and can hide a weak instability.", "At 300 K its phonons are strongly damped. Heat then also shifts their frequencies, which is left out, and can change the value by a third or more.", "A separate calculation of its harmonic spectrum, by frozen waves, found no imaginary mode at its own wavevectors."]}, "run_times": {"this_property": ["Drawing of randomly displaced supercells: 2 s on 4 vCPUs (AMD EPYC).", "r²SCAN single point, 44 runs: from 8 s to 38 s (both of those: 40 atoms, 12 k-points) on 16 vCPUs, summing to 9.6 min.", "r²SCAN single point, 100 runs: from 13 s (24 atoms, 12 k-points) to 33 s (40 atoms, 9 k-points) on 4 vCPUs (AMD EPYC), summing to 38 min.", "r²SCAN DFPT permittivity and Born charges with their ground state (8 atoms, 5×5×5 k-mesh, further k-points of its own for the field's response): 19 s on 16 vCPUs (AMD EPYC).", "phono3py and FourPhonon, phonon Boltzmann transport with three-phonon scattering and randomly sampled four-phonon processes, after a fit of force constants to given forces (8 atoms, 1,210 three-phonon q-points): 2.7 min on 16 vCPUs (AMD EPYC).", "Together these used 5.9 vCPU-hours."]}}